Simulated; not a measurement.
{"formula": "Sr2NiWO6", "space_group": "I4/m", "property": "phonon spectrum", "method": {"name": "harmonic phonons by finite displacements in r²SCAN+U", "program": "The DFT code for the forces and phonopy 4.13 for the interpolation, with our own scripts for the force constants and sums", "known_error": "In our tests of r²SCAN on magnetic insulators, mostly with a U, the highest optical frequency at Γ, without any longitudinal shift, was typically 1% from the measured one and at worst 35% (17 crystals), and the entropy, which lacks the spins' part, up to 22% too low (4)."}, "notes": ["The force constants are from frozen waves at 8 distinct wavevectors, on a superlattice that is at least 11 Å across. One further wave was calculated apart, and the interpolation doesn't use it.", "Its magnetic state has less symmetry than its space group, as has any distortion that comes with it, which can split modes, and where it makes two kinds of one named point, the softer is listed.", "The LO–TO splitting is from Born charges and ε∞ found by perturbation theory with PBEsol+U, on the crystal as relaxed in PBEsol+U, with a U of 6.2 eV on Ni and 6.2 eV on W, so the longitudinal modes and the highest frequency are less sure than the rest.", "The sums over the modes are given whether or not the crystal survives to each temperature, and leave out anharmonicity, thermal expansion and the spins' part.", "An instability between the calculated wavevectors could be missed, as could a weak one to a uniform strain.", "The Debye temperature is that of a Debye spectrum with the same mean frequency, and can lie far from the usual one, which rests on the sound waves.", "Wavevectors q are in the reciprocal axes of the conventional cell.", "The values leave out spin–orbit coupling.", "The remaining notes are on the crystal's structure and ground state.", "In our tests on oxides of divalent Mn or Ni, the gap in r²SCAN with a U was mostly too narrow, by up to 1.8 eV.", "r²SCAN+U can choose the wrong magnetic order, or give one to a crystal that really has none."], "caution": "Some of these results are doubtful; see the notes after them.", "structure": {"cell": {"a": 5.555, "c": 7.967}, "sites": [["Sr", "4d", 0, 0.5, 0.25], ["Ni", "2a", 0, 0, 0], ["W", "2b", 0, 0, 0.5], ["O", "4e", 0, 0, 0.2591], ["O", "8h", 0.2221, 0.2961, 0]], "relaxed_in": "r²SCAN+U (U = 2.4 eV on Ni and 3 eV on W)", "starting_structure": "a measured one from the Crystallography Open Database"}, "values": {"has_imaginary_modes": false, "highest_frequency_cm-1": 853, "optical_frequencies_at_gamma_cm-1": [26, 26, 131, 131, 139, 139, 146, 153, 170, 248, 249, 250, 265, 265, 286, 312, 313, 317, 445, 445, 446, 620, 620, 621, 622, 622, 853], "frequencies_at_zone_boundary_cm-1": {"q = (1/2, 1/2, 0)": [25, 83, 90, 98, 106, 134, 136, 144, 145, 164, 214, 231, 236, 241, 248, 283, 292, 296, 381, 383, 394, 396, 446, 472, 614, 615, 624, 627, 760, 833], "q = (1/2, 0, 1/2)": [70, 84, 97, 99, 117, 119, 144, 159, 166, 175, 177, 200, 228, 239, 250, 259, 268, 298, 342, 360, 422, 425, 443, 469, 574, 578, 655, 657, 782, 840], "q = (0, 0, 1)": [82, 82, 98, 98, 103, 119, 136, 136, 146, 209, 219, 219, 220, 237, 237, 282, 284, 304, 373, 373, 395, 395, 456, 471, 613, 613, 622, 628, 762, 831]}, "dispersion_cm-1": {"(ζ, 0, 0)": {"ζ = 0": [0, 0, 0, 26, 26, 131, 139, 139, 145, 153, 156, 170, 249, 250, 260, 265, 265, 286, 312, 317, 434, 445, 445, 446, 620, 621, 622, 622, 751, 853], "ζ = 1/2*": [76, 77, 98, 110, 111, 125, 139, 153, 161, 164, 171, 199, 231, 242, 256, 266, 295, 306, 339, 348, 407, 425, 456, 461, 578, 609, 619, 655, 783, 840], "ζ = 1": [82, 82, 98, 98, 103, 119, 136, 136, 146, 209, 219, 219, 220, 237, 237, 282, 284, 304, 373, 373, 395, 395, 456, 471, 613, 613, 622, 628, 762, 831]}, "(ζ, ζ, 0)": {"ζ = 0": [0, 0, 0, 26, 26, 131, 139, 139, 145, 153, 155, 170, 248, 250, 260, 265, 265, 286, 313, 317, 434, 445, 445, 446, 620, 621, 622, 622, 751, 853], "ζ = 1/4": [13, 65, 72, 111, 113, 123, 124, 137, 153, 161, 161, 202, 230, 251, 255, 273, 282, 290, 336, 338, 430, 431, 441, 459, 616, 618, 622, 626, 762, 845], "ζ = 1/2": [25, 83, 90, 98, 106, 134, 136, 144, 145, 164, 214, 231, 236, 241, 248, 283, 292, 296, 381, 383, 394, 396, 446, 472, 614, 615, 624, 627, 760, 833]}, "(0, 0, ζ)": {"ζ = 0": [0, 0, 0, 26, 26, 131, 131, 139, 139, 145, 168, 170, 248, 249, 257, 265, 266, 286, 312, 313, 445, 445, 446, 448, 620, 620, 621, 622, 750, 853], "ζ = 1/2*": [63, 63, 105, 107, 107, 125, 132, 132, 151, 155, 156, 197, 221, 248, 249, 275, 276, 295, 330, 330, 431, 431, 452, 459, 616, 617, 619, 625, 757, 845], "ζ = 1": [82, 82, 98, 98, 103, 119, 136, 136, 146, 209, 219, 219, 220, 237, 237, 282, 284, 304, 373, 373, 395, 395, 456, 471, 613, 613, 622, 628, 762, 831]}}, "density_of_states": {"bin_width_cm-1": 50, "percent_of_modes": [1, 11, 15, 10, 10, 11, 5, 4, 7, 5, 0, 4, 8, 2, 0, 3, 3, 0]}, "mean_frequency_cm-1": 322, "mean_frequency_by_element_cm-1": {"Sr": 127, "Ni": 228, "W": 199, "O": 424}, "debye_temperature_of_the_mean_frequency_K": 619, "widest_gap_cm-1": 101, "branch_groups": [{"branches": 24, "range_cm-1": [0, 472], "kinetic_energy_percent": {"O": 51, "Sr": 25, "Ni": 12, "W": 12}}, {"branches": 4, "range_cm-1": [573, 658], "kinetic_energy_percent": {"O": 97}}, {"branches": 1, "range_cm-1": [750, 785], "kinetic_energy_percent": {"O": 95}}, {"branches": 1, "range_cm-1": [830, 853], "kinetic_energy_percent": {"O": 99}}], "zero_point_energy_meV_per_atom": 60.0, "vibrational_free_energy_meV_per_atom": {"50 K": 60, "100 K": 58, "200 K": 46, "298 K": 26, "600 K": -71, "1000 K": -256}, "vibrational_entropy_J_per_K_mol_atoms": {"50 K": 1.8, "100 K": 6.4, "200 K": 15.5, "298 K": 22.8, "600 K": 38.1, "1000 K": 50.3}, "isochoric_heat_capacity_J_per_K_mol_atoms": {"50 K": 4.0, "100 K": 9.7, "200 K": 16.5, "298 K": 19.8, "600 K": 23.3, "1000 K": 24.3}, "isochoric_specific_heat_at_298_K_J_per_g_K": 0.386, "mean_on_site_force_constant_N_per_m": {"Sr": 100, "Ni": 195, "W": 650, "O": 210}, "rms_displacement_along_one_axis_at_298_K_Å": null, "rms_displacement_along_one_axis_at_0_K_Å": null, "rms_displacement_by_axis_at_298_K_Å": null}, "measured": ["The measured highest Raman-active phonon that isn't an LO mode is 850 cm⁻¹, at room temperature, by Raman spectroscopy, on a nanocrystalline powder (Bijelić et al., Molecules, 2020).", "A measured frequency includes anharmonicity, which a harmonic one leaves out, and a mode that the measurement doesn't see can lie higher.", "Measured: highest zone-centre phonon 850 cm⁻¹ (powder, Raman)."], "ground_state": {"method": "r²SCAN+U", "program": "dft", "energy_above_hull_meV_per_atom": 0, "magnetic_order": "antiferromagnetic"}, "notes_on_the_results": {"notes": ["No mode is imaginary at the wavevectors that were calculated. Between them the interpolation dips to 28i cm⁻¹ in a few modes, which is probably its own error. Calculated directly at q = (1/4, 1/4, 0), where it gave 27i, the lowest mode is 13 cm⁻¹. At its other dips, calculated directly, the lowest mode is 13 cm⁻¹ at q = (1/4, 1/4, 0).", "The optical frequencies at Γ are without the shift of the longitudinal modes, which takes none above the highest.", "The zone's boundary is listed only where a wave doubles the cell. The softest mode there has 75% of its kinetic energy on O and 25% on Sr. O moves furthest.", "The displacements are unsettled and may be far off, and the sums at 50 to 200 K are less sure than the rest, since they rest on the longest waves, which the interpolation makes too soft.", "The forces are those of its calculated antiferromagnetic order at 0 K.", "The dispersion's lines are in the reciprocal axes of the conventional cell, and run from Γ up to the wave that doubles the primitive cell. A point with * is interpolated, which is least sure for the lowest branches, and can make a real mode imaginary. At ζ = 0 the longitudinal modes have their shift for that direction. The moments make some equivalent directions unlike. Each line is only one of those, and its indices don't say which. Here the interpolation may well make the lowest modes too soft."]}, "run_times": {"this_property": ["r²SCAN+U single point, 92 runs (spin-polarised): from 13 s (20 atoms, 64 k-points) to 5.7 min (80 atoms, 16 k-points) on 16 vCPUs, summing to 1.9 h.", "r²SCAN+U single point, 62 runs (spin-polarised): from 47 s (20 atoms, 96 k-points) to 17 min (40 atoms, 48 k-points) on 4 vCPUs, summing to 3.7 h.", "r²SCAN+U single point, 31 runs (spin-polarised): from 5 s (40 atoms, 48 k-points) to 6 s (80 atoms, 16 k-points) on one H100 GPU, summing to 2.6 min.", "PBEsol+U single point (20 atoms, 32 k-points, spin-polarised): 18 s on 4 vCPUs (Intel Xeon 6975P-C).", "PBEsol+U relaxation, 2 runs (20 atoms, 32 k-points, spin-polarised): 30 s (2 steps) and 1.9 min (10 steps) on 4 vCPUs (Intel Xeon).", "PBEsol+U relaxation (20 atoms, 168 k-points, spin-polarised, 2 steps): 35 s on 16 vCPUs (AMD EPYC).", "PBEsol+U single point with band energies, 2 runs (20 atoms, 168 k-points, spin-polarised): 60 s (bands at 61 k-points) and 2.2 min (bands at 156 k-points) on 4 vCPUs (Intel Xeon 6975P-C).", "PBEsol+U DFPT permittivity and Born charges with their ground state (20 atoms, 32 k-points, 144-point k-mesh for the field's response in a reduced basis, spin-polarised): 1.9 min on one H100 GPU.", "phonopy, phonon spectrum and thermal properties from given force constants (10 atoms): 5 s on 4 vCPUs (AMD EPYC).", "phonopy, phonon density of states from given force constants (10 atoms): 4 s on 4 vCPUs (AMD EPYC).", "phonopy, phonon dispersion from given force constants (10 atoms): 1 s on 4 vCPUs (AMD EPYC).", "Together these used 45 vCPU-hours and 4.6 min of an H100."]}}